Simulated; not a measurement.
{"formula": "Ba2SrO3", "space_group": "Fddd", "property": "electric field gradients and quadrupole couplings", "method": {"name": "r²SCAN", "program": "dft", "known_error": "In our tests on 74 crystals, 83 quadrupole couplings of various elements lay typically 10% from the measured ones, and within 25% four times in five, though small ones can be far off."}, "notes": ["The gradients are for atoms at rest. Vzz is the tensor's principal value of largest size. A coupling is the size of eQVzz/h, for the isotope's tabulated quadrupole moment Q (Stone, IAEA, INDC(NDS)-0833, 2021). A site's number counts its element's sites in the structure's order.", "The remaining notes are on the crystal's structure and ground state.", "The gap in r²SCAN is typically 20 to 30% too narrow, by our tests."], "caution": "Some of these results are doubtful; see the notes after them.", "values": {"sites": {"Ba1": {"Vzz_1e21_V_per_m2": -6.1, "asymmetry": 0.09, "isotope": "137Ba", "quadrupole_coupling_size_MHz": 34.8, "highest_NQR_line_MHz": 17.4}, "Ba2": {"Vzz_1e21_V_per_m2": 6.78, "asymmetry": 0.85, "isotope": "137Ba", "quadrupole_coupling_size_MHz": 38.7, "highest_NQR_line_MHz": 21.6}, "Sr": {"Vzz_1e21_V_per_m2": 1.54, "asymmetry": 0.1, "isotope": "87Sr", "quadrupole_coupling_size_MHz": 11.4, "highest_NQR_line_MHz": 1.89}, "O1": {"Vzz_1e21_V_per_m2": -1.29, "asymmetry": 0.19, "Vzz_axis": "towards a neighbouring Ba", "isotope": "17O", "quadrupole_coupling_size_MHz": 0.801, "highest_NQR_line_MHz": 0.239}, "O2": {"Vzz_1e21_V_per_m2": -1.38, "asymmetry": 0.13, "Vzz_axis": "towards a neighbouring Ba", "isotope": "17O", "quadrupole_coupling_size_MHz": 0.853, "highest_NQR_line_MHz": 0.255}}}, "structure": {"origin_choice": 2, "cell": {"a": 7.67, "b": 10.831, "c": 22.971}, "sites": [["Ba", "16g", 0.125, 0.125, 0.0405], ["Ba", "16g", 0.125, 0.125, 0.3771], ["Sr", "16g", 0.125, 0.125, 0.5422], ["O", "16e", 0.3887, 0.125, 0.125], ["O", "32h", 0.1187, 0.3687, 0.7116]], "relaxed_in": "r²SCAN", "starting_structure": "a calculated one from the Alexandria database"}, "ground_state": {"method": "r²SCAN", "program": "dft", "energy_above_hull_meV_per_atom": 19, "magnetic_order": "none"}, "notes_on_the_results": {"notes": ["By Löwdin's projections, O1's p orbital along the axis of Vzz holds 1.68 electrons, and the two across it 1.66 each on average; O2's p orbital along the axis of Vzz holds 1.67 electrons, and the two across it 1.66 each on average. These counts move charge from anions to cations, so they compare only between sites with like neighbours, and to about 0.03 electron. In our tests an imbalance of under 0.2 electron followed the gradient poorly.", "Where the asymmetry is near 1, Vzz's sign and axis say little."]}, "run_times": {"this_property": ["r²SCAN single point with electric field gradients (24 atoms, 96 k-points): 12 s on 16 vCPUs (AMD EPYC).", "r²SCAN single point (24 atoms, 96 k-points): 24 s on 16 vCPUs (AMD EPYC).", "Together these used 9.6 vCPU-minutes."]}}